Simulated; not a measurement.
{"material": "amorphous SiO₂/largely crystalline HfO₂ with an oxide layer of 50% Ba and 50% Mg", "family": "dipole layers between amorphous silica and largely crystalline hafnia", "design": {"dopant": "Ba", "codopant": "Mg", "share": 50}, "added_cations_1e14_per_cm2": {"Ba": 3.63, "Mg": 3.63}, "method": "Learned potentials made this structure. NEP89 quenched the two films, and PET-MAD relaxed them, and then, with every mass set to 25 u, melted the middle of the stack at 5000 K, held it at 3200 K for 4.5 ps, cooled it to 1400 K in 9 ps and then to 100 K, and relaxed it. r²SCAN at 500 eV (PAW, Γ point, dipole correction) then relaxed it for up to 12 steps, towards 0.12 eV/Å. Atoms tagged 0 stayed where the potentials put them, and those tagged 2 moved as one body. The undoped stacks' and crystalline oxides' values were calculated beforehand in the DFT code, with the same PAW files. A threshold shift is the vacuum step of a blank, which is the same stack with a layer of HfO₂, less this stack's.", "check_against_measurements": "This method missed its check: for six elements, differences between mean shifts were 0.32 V off, where 0.25 was allowed and predicting no change gives 0.44. That supports a large change's direction, and not its size. The other quantities are unchecked. No measured shift was compared for Ba.", "limits": "There is no silicon channel, gate metal or fixed charge, and the layer was put at the interface by hand. The potentials have no explicit long-range electrostatics. PET-MAD's energies favour large dipoles more than r²SCAN's do, so it probably exaggerates differences between layers. The slab's free faces can set its gap. The melt's height is fixed by an assumed volume for each oxide, which the added thickness mostly repeats.", "note": "This is one small glass. Its step scatters from glass to glass by 0.6 to 1.2 V, depending on the layer, so only the mean of many is a prediction. A state's shares are as the DFT code divides it among the atoms, and another division would give other shares.", "zero_of_the_shifts": "The blank only adds HfO₂ to HfO₂, which should shift nothing, yet its vacuum step lies 0.26 ± 0.05 V from that of the stack with no layer, for an unknown cause. So the zero of these shifts is unsure by about that much, and those from the blank were mostly more negative than the measured ones.", "threshold_shift_of_all_cells_V": {"mean": -0.983, "standard_error": 0.074, "cells": 128, "mean_from_the_stack_with_no_layer": -0.718}, "r2SCAN": {"vacuum_step_hafnia_less_silica_eV": -0.637, "slab_gap_eV": 4.185, "highest_filled_state_shares": {"O": 0.95, "Si": 0.02, "Hf": 0.0, "Mg": 0.01, "Ba": 0.01}, "lowest_empty_state_shares": {"O": 0.65, "Si": 0.18, "Hf": 0.07, "Mg": 0.04, "Ba": 0.06}, "threshold_shift_V": -0.508, "largest_force_left_eV_per_angstrom": 0.066, "dopants": {"Ba": {"effective_coordination_number": 5.1, "oxygen_bond_angstrom": 2.718, "share_of_its_oxygens_on_Si": 0.53, "share_of_its_oxygens_on_Hf": 0.47}, "Mg": {"effective_coordination_number": 4.02, "oxygen_bond_angstrom": 2.0, "share_of_its_oxygens_on_Si": 0.8, "share_of_its_oxygens_on_Hf": 0.27}}, "Si_O_Si_bridges": 42, "oxygens_on_one_Si": 12, "O_O_bonds": 0}, "structure_from_the_learned_potentials": {"cell_angstrom": [10.5, 10.5, 29.0], "elements": "O O O O O O O O O Si O O Si Si O Si Si Si O O O O O O O Si O O O O O Si O O O O O O O O O O Si Si Si O Si O O O Si O O O Si Si O O Si Si Si O Si O Si Si O O Si O Si Si O Hf O O Hf Hf Hf O O Hf Hf O O O O Hf O O O O Hf Hf Hf Hf Hf O O O O Hf Hf O O O Hf O Hf O O O Hf Hf O O Hf O O Hf O Hf O O O Hf Hf O O O O O O Hf O O O O O O O O O O O O Mg Mg O O Ba Mg O Mg O Ba Ba O O Ba", "tags": "0110111011010100010100100010011100100001110011011111110100010000010011112111221212211112112211111122211222221222112122222212122111112212221211111111111111111111", "positions_angstrom": [[2.528, 2.356, 7.867], [2.918, 8.181, 11.102], [9.378, 0.871, 10.112], [9.384, 2.866, 5.594], [1.989, 2.1, 12.455], [0.978, 4.448, 11.684], [2.165, 0.138, 15.183], [5.701, 1.542, 8.252], [4.462, 2.018, 10.715], [1.727, 7.998, 10.01], [9.777, 0.232, 5.864], [0.791, 6.858, 10.666], [1.121, 2.605, 8.641], [1.776, 9.108, 15.569], [4.651, 5.591, 5.324], [5.046, 5.304, 8.478], [5.757, 1.38, 6.639], [9.854, 9.857, 9.858], [10.267, 6.33, 7.68], [1.761, 8.286, 14.184], [6.161, 8.542, 7.982], [0.676, 4.146, 8.484], [7.981, 0.71, 12.344], [8.3, 8.687, 6.312], [2.06, 7.514, 8.465], [2.782, 2.344, 6.248], [3.438, 0.055, 12.091], [6.246, 7.569, 5.539], [6.214, 5.723, 7.447], [10.296, 10.41, 13.24], [0.929, 9.434, 9.987], [10.424, 5.629, 11.218], [2.756, 3.814, 5.56], [6.211, 10.37, 6.165], [7.161, 2.312, 10.429], [10.495, 1.789, 7.799], [9.468, 9.701, 8.318], [2.093, 6.323, 6.155], [4.251, 1.66, 6.026], [5.037, 9.23, 10.178], [1.238, 2.2, 10.156], [7.075, 7.469, 10.28], [6.706, 8.83, 6.485], [8.045, 3.649, 6.18], [4.198, 9.141, 11.561], [4.369, 2.424, 13.393], [3.29, 5.213, 6.143], [8.952, 4.078, 14.24], [9.69, 2.644, 11.81], [4.799, 6.641, 9.376], [3.682, 1.734, 12.162], [5.477, 4.008, 9.364], [9.16, 9.084, 11.147], [8.966, 6.563, 15.026], [1.117, 7.121, 7.194], [8.482, 1.709, 11.159], [1.428, 1.684, 5.599], [7.371, 4.934, 5.352], [9.78, 4.975, 8.446], [0.805, 2.82, 11.578], [6.162, 5.963, 5.841], [6.855, 2.518, 6.204], [9.676, 9.382, 6.748], [8.59, 4.231, 7.62], [10.389, 1.69, 6.168], [5.839, 7.962, 9.46], [3.717, 4.89, 7.673], [0.492, 8.458, 6.502], [8.933, 9.881, 12.623], [9.405, 5.187, 10.016], [5.684, 2.417, 9.669], [8.53, 5.553, 13.849], [3.502, 9.066, 23.676], [5.257, 6.811, 19.544], [0.185, 2.685, 19.397], [3.492, 5.27, 15.401], [1.753, 2.665, 23.246], [1.754, 7.914, 23.243], [10.402, 4.229, 18.107], [7.005, 6.625, 23.612], [1.379, 5.697, 17.798], [3.502, 5.25, 22.145], [5.254, 7.913, 23.244], [1.751, 0.007, 18.116], [3.333, 2.51, 19.02], [5.172, 0.24, 17.94], [6.998, 7.997, 19.633], [0.007, 0.0, 22.145], [0.193, 7.93, 19.474], [3.546, 5.509, 20.048], [0.001, 3.816, 23.669], [5.252, 9.38, 21.856], [1.8, 1.466, 19.598], [5.24, 1.719, 19.369], [4.334, 6.701, 16.45], [10.381, 9.514, 18.297], [6.986, 4.192, 18.365], [5.466, 7.177, 15.066], [0.004, 6.626, 23.612], [3.505, 1.376, 23.618], [1.754, 4.13, 21.854], [6.969, 9.455, 18.058], [3.593, 9.508, 18.311], [8.756, 9.384, 21.852], [1.756, 1.403, 21.664], [8.757, 6.655, 21.658], [8.753, 2.663, 23.238], [0.004, 9.068, 23.67], [8.697, 1.628, 19.491], [7.001, 3.814, 23.665], [5.25, 1.401, 21.658], [7.005, 1.374, 23.609], [8.768, 6.878, 19.478], [1.794, 6.498, 19.558], [5.253, 6.652, 21.66], [5.64, 2.877, 17.712], [5.252, 2.664, 23.239], [8.753, 4.133, 21.851], [8.759, 1.404, 21.656], [0.003, 5.249, 22.144], [1.756, 6.652, 21.66], [7.004, 10.498, 22.143], [10.412, 0.221, 20.014], [3.504, 3.817, 23.671], [0.268, 9.0, 16.295], [7.002, 5.25, 22.143], [3.504, 10.499, 22.149], [10.485, 5.417, 20.025], [7.174, 9.386, 16.043], [0.637, 3.414, 16.471], [5.446, 5.653, 17.849], [5.208, 8.211, 17.892], [1.756, 9.378, 21.852], [8.755, 7.916, 23.24], [7.017, 0.288, 19.832], [3.503, 6.625, 23.615], [0.004, 1.375, 23.615], [5.251, 4.131, 21.849], [3.299, 7.931, 19.47], [7.004, 9.066, 23.669], [6.988, 2.83, 19.873], [3.548, 0.172, 20.04], [6.954, 5.502, 20.0], [8.807, 0.298, 17.937], [9.569, 6.116, 12.498], [8.068, 8.787, 13.423], [7.925, 7.376, 11.921], [6.284, 8.76, 14.352], [8.712, 5.487, 18.03], [5.045, 8.553, 12.766], [4.704, 5.764, 13.018], [1.719, 10.146, 13.265], [8.616, 2.992, 17.882], [8.824, 8.288, 15.801], [7.156, 5.915, 13.086], [9.412, 1.902, 15.362], [3.489, 2.609, 16.017], [8.744, 8.246, 17.878], [2.872, 8.372, 16.618], [0.951, 5.719, 15.054]]}, "structure_after_r2SCAN": {"cell_angstrom": [10.5, 10.5, 29.0], "elements": "O O O O O O O O O Si O O Si Si O Si Si Si O O O O O O O Si O O O O O Si O O O O O O O O O O Si Si Si O Si O O O Si O O O Si Si O O Si Si Si O Si O Si Si O O Si O Si Si O Hf O O Hf Hf Hf O O Hf Hf O O O O Hf O O O O Hf Hf Hf Hf Hf O O O O Hf Hf O O O Hf O Hf O O O Hf Hf O O Hf O O Hf O Hf O O O Hf Hf O O O O O O Hf O O O O O O O O O O O O Mg Mg O O Ba Mg O Mg O Ba Ba O O Ba", "tags": "0110111011010100010100100010011100100001110011011111110100010000010011112111221212211112112211111122211222221222112122222212122111112212221211111111111111111111", "positions_angstrom": [[2.528, 2.356, 7.867], [2.921, 8.171, 11.046], [9.331, 0.839, 10.103], [9.384, 2.866, 5.594], [1.98, 2.026, 12.428], [0.988, 4.377, 11.644], [2.123, -0.074, 15.041], [5.701, 1.542, 8.252], [4.425, 2.001, 10.66], [1.712, 7.975, 10.004], [9.777, 0.232, 5.864], [0.811, 6.802, 10.647], [1.121, 2.605, 8.641], [1.701, 8.891, 15.355], [4.651, 5.591, 5.324], [5.046, 5.304, 8.478], [5.757, 1.38, 6.639], [9.84, 9.837, 9.854], [10.267, 6.33, 7.68], [1.658, 8.137, 13.932], [6.161, 8.542, 7.982], [0.676, 4.146, 8.484], [7.935, 0.63, 12.314], [8.3, 8.687, 6.312], [2.06, 7.514, 8.465], [2.782, 2.344, 6.248], [3.459, 0.01, 12.042], [6.246, 7.569, 5.539], [6.214, 5.723, 7.447], [10.253, 10.341, 13.148], [0.909, 9.406, 10.004], [10.447, 5.572, 11.199], [2.756, 3.814, 5.56], [6.211, 10.37, 6.165], [7.134, 2.302, 10.447], [10.495, 1.789, 7.799], [9.468, 9.701, 8.318], [2.093, 6.323, 6.155], [4.251, 1.66, 6.026], [5.082, 9.211, 10.174], [1.222, 2.15, 10.139], [7.122, 7.416, 10.192], [6.706, 8.83, 6.485], [8.045, 3.649, 6.18], [4.202, 9.09, 11.526], [4.377, 2.396, 13.313], [3.29, 5.213, 6.143], [8.851, 3.898, 14.098], [9.679, 2.583, 11.795], [4.796, 6.635, 9.377], [3.672, 1.682, 12.112], [5.472, 4.007, 9.364], [9.118, 9.018, 11.083], [8.853, 6.379, 14.92], [1.117, 7.121, 7.194], [8.448, 1.667, 11.165], [1.428, 1.684, 5.599], [7.371, 4.934, 5.352], [9.78, 4.975, 8.446], [0.79, 2.751, 11.568], [6.162, 5.963, 5.841], [6.855, 2.518, 6.204], [9.676, 9.382, 6.748], [8.59, 4.231, 7.62], [10.389, 1.69, 6.168], [5.856, 7.942, 9.449], [3.717, 4.89, 7.673], [0.492, 8.458, 6.502], [8.888, 9.789, 12.559], [9.4, 5.163, 10.01], [5.673, 2.411, 9.662], [8.46, 5.383, 13.73], [3.388, 8.757, 23.443], [5.136, 6.51, 19.321], [0.082, 2.384, 19.157], [3.405, 5.075, 15.176], [1.639, 2.356, 23.013], [1.639, 7.605, 23.01], [10.282, 3.951, 17.895], [6.89, 6.316, 23.379], [1.247, 5.436, 17.573], [3.388, 4.941, 21.912], [5.139, 7.604, 23.011], [1.645, -0.285, 17.897], [3.218, 2.217, 18.794], [5.063, -0.041, 17.724], [6.89, 7.694, 19.42], [-0.108, -0.309, 21.912], [0.086, 7.638, 19.259], [3.436, 5.215, 19.807], [-0.114, 3.507, 23.436], [5.138, 9.071, 21.623], [1.693, 1.164, 19.375], [5.129, 1.431, 19.148], [4.292, 6.466, 16.227], [10.278, 9.232, 18.093], [6.874, 3.906, 18.152], [5.483, 6.884, 14.878], [-0.11, 6.317, 23.379], [3.39, 1.067, 23.385], [1.639, 3.82, 21.621], [6.86, 9.178, 17.885], [3.487, 9.234, 18.075], [8.641, 9.075, 21.619], [1.641, 1.094, 21.431], [8.642, 6.346, 21.425], [8.639, 2.354, 23.006], [-0.11, 8.758, 23.437], [8.6, 1.346, 19.271], [6.886, 3.505, 23.432], [5.136, 1.092, 21.425], [6.89, 1.065, 23.376], [8.663, 6.592, 19.255], [1.686, 6.215, 19.335], [5.139, 6.343, 21.427], [5.53, 2.591, 17.501], [5.137, 2.355, 23.006], [8.638, 3.824, 21.618], [8.644, 1.095, 21.423], [-0.112, 4.94, 21.911], [1.641, 6.342, 21.427], [6.889, 10.189, 21.91], [10.31, -0.075, 19.794], [3.389, 3.508, 23.438], [0.204, 8.742, 16.09], [6.888, 4.94, 21.91], [3.389, 10.19, 21.916], [10.379, 5.11, 19.791], [7.084, 9.199, 15.881], [0.53, 3.154, 16.258], [5.354, 5.371, 17.614], [5.11, 7.934, 17.686], [1.642, 9.069, 21.619], [8.64, 7.607, 23.007], [6.916, -0.006, 19.605], [3.389, 6.316, 23.382], [-0.111, 1.066, 23.382], [5.136, 3.822, 21.616], [3.178, 7.638, 19.208], [6.889, 8.756, 23.436], [6.881, 2.533, 19.653], [3.44, -0.125, 19.808], [6.828, 5.201, 19.776], [8.733, 0.036, 17.719], [9.59, 6.026, 12.475], [8.052, 8.667, 13.345], [7.944, 7.254, 11.842], [6.229, 8.548, 14.24], [8.598, 5.214, 17.809], [5.008, 8.44, 12.712], [4.685, 5.48, 12.857], [1.67, 10.029, 13.126], [8.511, 2.717, 17.666], [8.747, 8.125, 15.611], [7.145, 5.75, 12.878], [9.234, 1.678, 15.218], [3.335, 2.434, 15.903], [8.641, 7.984, 17.679], [2.805, 8.109, 16.354], [0.87, 5.561, 14.934]]}, "run_times": ["melt and quench of 2 cells with the learned potential PET-MAD, 64 runs (160 atoms): 2,010 to 4,848 s each on 4 vCPUs (AMD EPYC, Intel Xeon).", "r²SCAN relaxation, 128 runs (160 atoms): 110 to 1,041 s each on 16 vCPUs (AMD EPYC, Intel Xeon).", "HSE06 single point, 4 runs (160 atoms): 398 to 559 s each on 16 vCPUs (AMD EPYC)."]}